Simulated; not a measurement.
{"formula": "Nb2CAs", "space_group": "P6_3/mmc", "property": "sound speeds, the Debye temperature, and rough estimates of the thermal conductivity", "method": {"name": "Christoffel's equation for sound, starting from the crystal as relaxed in OFR2", "program": "VASP 6.6.1", "run_in": "OFR2", "by_quantity": ["Debye temperature, longitudinal speed of sound, transverse speed of sound: OFR2, from the elastic constants"], "in_general": "The elastic constants, from strained cells in the ground state's own method, give the speeds and the Debye temperature. Cahill's model gives the conductivity of a glass, and Slack's formula a rough one for the crystal, with no scattering calculated and the anharmonicity guessed from Poisson's ratio. In our test on 51 measured crystals, with r²SCAN's elastic constants, Slack's was typically off by a factor of 2.6, either way. The ground state's own program gives the stresses. Our own scripts fit the elastic constants to them, and apply the published formulas."}, "values": {"longitudinal_sound_speed_of_a_polycrystal_in_km/s": 7.0, "shear_sound_speed_of_a_polycrystal_in_km/s": 4.02, "Debye_mean_of_the_sound_speeds_in_km/s": 4.43, "highest_sound_speed_in_any_direction_in_km/s": 7.4, "lowest_sound_speed_in_any_direction_in_km/s": 3.49, "acoustic_impedance_of_a_polycrystal_in_MRayl": 55.6, "Debye_temperature_from_the_elastic_constants_in_K": 544, "least_lattice_thermal_conductivity_at_300_K_by_Cahill's_model_in_W/(m_K)": 1.17, "lattice_thermal_conductivity_at_300_K_by_Slack's_formula_in_W/(m_K)": null}, "structure": {"cell": {"a": 3.334, "c": 11.85}, "sites": [["Nb", "4f", "1/3", "2/3", 0.5947], ["C", "2a", 0, 0, 0], ["As", "2c", "1/3", "2/3", 0.25]], "relaxed_in": "OFR2", "starting_structure": "a calculated one from the Materials Project"}, "notes_on_the_results": {"notes": ["Sound, from the elastic constants by VASP's OFR2: in a polycrystal 7.00 km/s lengthwise and 4.02 in shear, from a bulk modulus of 218 GPa, a shear modulus of 128 GPa and a density of 7.94 g/cm³. Its acoustic impedance is 55.6 MRayl.", "The three waves' speeds in km/s are 6.61, 4.66 and 3.76 along a; 6.83, 4.66 and 4.66 along c. Over all directions they range from 3.49 to 7.40.", "Debye temperature: 544 K, from a mean speed of 4.43 km/s, which is over the single crystal's directions and weights the slowest waves most.", "Cahill's model gives 1.17 W/(m K) at 300 K for the conductivity that its lattice would have as a glass, which is roughly the least that it could have.", "In OFR2 it is a metal, whose electrons carry and scatter heat, so Slack's estimate is left out."]}, "run_times": {"this_calculation": ["The learned potential PET-OMat, finite-difference Hessian to precondition DFT's relaxation, 4 runs (8 atoms): 7 to 9 s each on 4 vCPUs (Intel Xeon), summing to 34 s.", "VASP, OFR2 relaxation in a fixed cell for the elastic constants, 2 runs (8 atoms, 2,400 k-points, 3 steps): 14 min each on 16 vCPUs (AMD EPYC).", "VASP, OFR2 relaxation in a fixed cell for the elastic constants, 2 runs (8 atoms, 2,400 k-points, 3 steps): 61 to 62 min each on 32 vCPUs (AMD EPYC).", "Together these used 73 vCPU-hours."]}}